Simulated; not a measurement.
{"formula": "Rb2BaOs2O7", "space_group": "I4/mmm", "property": "effective masses", "method": {"name": "r²SCAN without spin–orbit coupling or phonons, as the bare bands' conductivity masses, averaged over each edge's carriers at 300 K", "program": "The DFT code and BoltzTraP2 26.3.1", "known_error": "We have no test on magnets or on bands as narrow as its holes', whose masses depend strongly on the functional, and whose real carriers often hop as small polarons."}, "notes": ["A carrier's mass is the harmonic mean over directions.", "The distance to the next band is the least at one k-point, among the states within 0.1 eV of the edge.", "Spin–orbit coupling on its heavy atoms can change the masses markedly.", "The moments are held in their order, which a real crystal may have lost at 300 K. Another order, even of nearly the same energy, can halve or double a heavy mass.", "Values are capped at 50 mₑ. A heavier mass is only rough, and the interpolation's noise can make it far too light.", "The remaining notes are on the crystal's structure and ground state.", "With spin–orbit coupling a gap in r²SCAN is usually too narrow, so it needn't be nearer the real one than the gap without.", "The magnetic orders were compared without spin–orbit coupling, which is strong on Os, and can change which is lowest.", "r²SCAN can choose the wrong magnetic order, or give one to a crystal that really has none."], "caution": "Some of these results are doubtful; see the notes after them.", "structure": {"cell": {"a": 3.948, "c": 22.432}, "sites": [["Rb", "4e", 0, 0, 0.1919], ["Ba", "2a", 0, 0, 0], ["Os", "4e", 0, 0, 0.4063], ["O", "2b", 0, 0, 0.5], ["O", "4e", 0, 0, 0.3235], ["O", "8g", 0, 0.5, 0.0892]], "relaxed_in": "r²SCAN", "starting_structure": "a calculated one from the Open Quantum Materials Database"}, "values": {"electron_mass_mₑ": 0.89, "electron_masses_by_direction_mₑ": {"in the ab plane": 0.6, "along c": "over 50"}, "electron_density_of_states_mass_mₑ": 4.3, "effective_density_of_conduction_states_at_300_K_per_cm3": 2.2e+20, "distance_to_the_next_conduction_band_of_its_spin_eV": 0.0, "hole_mass_mₑ": 4.2, "hole_masses_by_direction_mₑ": {"in the ab plane": 2.8, "along c": "over 50"}, "hole_density_of_states_mass_mₑ": 7.4, "effective_density_of_valence_states_at_300_K_per_cm3": 5.1e+20, "distance_to_the_next_valence_band_of_its_spin_eV": 0.0}, "ground_state": {"method": "r²SCAN", "program": "dft", "energy_above_hull_meV_per_atom": 25, "magnetic_order": "antiferromagnetic"}, "notes_on_the_results": {"notes": ["Electrons: 0.60 mₑ in the ab plane and over 63 along c, with a harmonic mean of 0.89. Their density-of-states mass, with all bands and valleys, is 4.30 mₑ. At the edge's own wavevector, the next band of its spin lies 0.04 eV higher. Among the states within 0.1 eV of the edge, that vertical distance falls to zero.", "Holes: 2.84 mₑ in the ab plane and 670 along c, with a harmonic mean of 4.25. Their density-of-states mass, with all bands and valleys, is 7.42 mₑ. Two bands of one spin meet at the edge, to within 5 meV.", "The gap of these bands, 0.72 eV, is well under HSE06's, 2.03, so their edges may be other states than the real ones, or have other shapes.", "The magnetic cell is twice as large as the crystal's primitive cell. That folds the bands, so the next band can be the same one, brought from another wavevector.", "The remaining notes are on the crystal's structure and ground state.", "Without a U, the gap in r²SCAN of a compound with moments on an open d shell can be several times too narrow."]}, "run_times": {"this_property": ["r²SCAN single point with band energies, 7 runs (24 atoms, 128 k-points, spin-polarised): from 17 s (bands at 2 k-points) to 2.0 min (bands at 320 k-points) on 16 vCPUs, summing to 8.6 min.", "BoltzTraP2, band interpolation and Boltzmann transport (24 atoms, 16 bands, 704 irreducible k-points): 17 s on 4 vCPUs (Intel Xeon).", "Together these used 2.3 vCPU-hours."]}}